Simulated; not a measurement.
{"property": "binding of a point defect to a dislocation", "host": "Si", "host_structure": "diamond-cubic", "dislocation": "Frank partial of interstitial type", "burgers_vector": "1/3⟨111⟩, 3.14 Å long", "line": "⟨110⟩", "fault_plane": "{111}", "form": "5/7 ring, with every atom fourfold (rings as seen along the line)", "defect": "interstitial He", "series": ["Interstitials at the Frank partial of interstitial type in Si, by defect", "Interstitial He at the dislocations of Si, by dislocation", "Interstitial He at the Frank partial of interstitial type in diamond-cubic elements, by host"], "definition": "The defect's energy in the perfect crystal less that at its best place found at the core, each over the same cell without it, so that a positive value means attraction. The defect is defined by the atoms added and removed, and may take any shape. The main value has the Fermi level at the middle of each method's own gap, and on each side the charge that HSE06 makes stable there, among those found. The cores' own bands keep their filling.", "cell": "A periodic cell of 624 atoms, 15.4 Å long along the line, has two straight dislocations of opposite sign, joined by a ribbon of extrinsic stacking fault. Each lies 19 Å from the nearest other, and the cell was strained to cancel its mean stress, except along the line. One dislocation takes the defect.", "method": "Plane-wave PAW DFT in our DFT code, at 0 K, with no vibrations or spin–orbit coupling. Every run has a cutoff of 330 eV (the middle of its fade, and below the program's default for many elements) and Gaussian smearing of 0.01 eV. r²SCAN relaxed the structures, at its own lattice. The values in HSE06 and a dielectric-dependent r²SCAN hybrid (8.5% exact exchange, which is 1/ε∞ in r²SCAN) are single points on those. Each supercell's energy follows our DFT code's search for lower electronic states, magnetic ones included. The reference is a perfect supercell of 576 atoms with the same length along the line. Forces are under 0.02 eV/Å, at the k-point (¼, ¼, ¼). Charged cells have Kumagai and Oba's correction, with r²SCAN's static permittivity (a mean of 11.7), and the two cells are aligned by the potential at the atoms farthest from the cores. A charge counts only where our own test finds its carriers bound to the defect, and not spread through the cell or along a core. A carrier that only a hybrid's own relaxation would trap is missed.", "search": "At the core the learned potential PET-MAD made 96 relaxations, from unlike hollows and other places and from random leaps. At each charge of the main search another learned potential relaxed 76 starts. DFT relaxed 6 structures: the lowest of those, and at other charges its own lowest. The perfect crystal was searched likewise, with 2 in DFT.", "known_errors": "This kind of calculation missed its small check against measurements. In Si, r²SCAN binds neutral O 44% and neutral B 90% more strongly than measured, and neutral Au 53% more weakly, though measurements average over sites. A weaker check of sites, mostly against images of nitride alloys, passed with 9 of 10: in eight cases in GaN, AlN and diamond (four from one experiment) r²SCAN puts the solute on the observed side of the core, as its size alone would, and in GaN it picks the dislocation that gathers more Al, but not the one that gathers more Mg. Binding energies in other hosts, and the charge levels, are unchecked. In 15 repeats, a cell with 1.8 times the atoms changed r²SCAN's binding by 0.025 eV (3%) on average, and by up to 0.08 eV (20%) for a charged dopant in GaAs. In 5, a longer line changed it by 0.016 eV (1%) on average. In 29 random cases, two searches from different seeds, one twice as wide and neither with exchanges of atoms, gave main values within 0.05 eV in 25. For a vacancy and an interstitial in SiC they differed by 0.6 and 0.7 eV (19 and 66%). In 6 cases the energy at some charge differed by over 0.1 eV, so the other charges and the levels are less sure. On 67 bindings in 14 semiconductors, r²SCAN in VASP differed by 0.024 eV (2%) on average, and at most by 0.18 eV (43%), for Cu in InP. That leaves out five in which VASP ended in another spin state, and those in which it gave no value. In 58 tests of r²SCAN, PBEsol and RPBE on small cells, these settings gave forces within 0.5% of those at 600 eV with the default cores.", "charge": {"at_the_core": 0, "in_the_perfect_crystal": 0}, "binding_energy_eV": {"r²SCAN": 0.39, "HSE06": 0.37, "dielectric-dependent r²SCAN hybrid": 0.39}, "agreement": "All find attraction. They span 0.02 eV, or 5% of their mean size.", "by_charge": {"+2": {"r²SCAN at the core": "leaves holes in a band", "r²SCAN in the perfect crystal": "not calculated"}, "0": {"r²SCAN at the core": "10 Si at 2.52–3.10 Å, 0.0 μB", "r²SCAN in the perfect crystal": "10 Si at 2.40–2.74 Å, 0.0 μB", "binding_eV": {"r²SCAN": 0.39, "HSE06": 0.37}}, "−2": {"r²SCAN at the core": "leaves electrons in a band", "r²SCAN in the perfect crystal": "not calculated"}}, "charge_levels": {"about": "Transitions between the charges that count, in eV above the perfect crystal's valence edge, so with no shallow, hydrogen-like ones. HSE06 has only the charges that r²SCAN makes stable in or near its gap, at the core or in the crystal. The core's are given only within the window in which the clean core stays neutral, as judged by the clean array's bands and by opening a bond to trap two carriers.", "r²SCAN": {"crystal's_gap": 0.77, "in_the_perfect_crystal": "none found", "window": [0.16, 0.42], "at_the_core": "none found", "binding_eV_with_the_Fermi_level_at_the_window's_ends": [0.39, 0.39]}, "HSE06": {"crystal's_gap": 1.15, "in_the_perfect_crystal": "none found", "window": [0.19, 0.8], "at_the_core": "none found", "binding_eV_with_the_Fermi_level_at_the_window's_ends": [0.37, 0.37]}}, "by_place": {"about": "r²SCAN's binding at each unlike place that it relaxed, with the charge 0 there and in the perfect crystal.", "columns": ["x from the core's middle (Å)", "y", "the clean site's volume (% over the crystal's)", "nearest atoms", "binding (eV)"], "rows": [[0.4, -2.6, 0.9, "10 Si at 2.52–3.10 Å", 0.39], [-1.6, 1.5, 4.2, "10 Si at 2.47–3.04 Å", 0.33], [3.9, -3.5, -2.7, "12 Si at 2.48–2.95 Å", 0.27], [1.7, 2.3, -3.2, "10 Si at 2.40–2.87 Å", 0.19]]}, "structures_in_r²SCAN": {"about": "Of the main states. Atoms are given in Å from the guest, with z along the line, and at the core y normal to {111}. The crystal's nearest neighbours are 2.36 Å apart. An interstitial's clean site is the six nearest atoms of the clean cell. A Löwdin charge depends on its basis, and suits only a comparison of the two places.", "clean_core": {"period_ang": 3.85, "in_7.70_ang_of_line": {"rings_of_3_4_5_or_7_atoms": {"5": 4, "7": 6}, "atoms_without_their_four_usual_neighbours": {}}, "shortest_and_longest_bonds_ang": {"Si–Si": [2.26, 2.54]}, "least_and_greatest_bond_angle_deg": [86, 133]}, "at_the_core": {"ang_from_the_core's_middle": 2.6, "side": "level with its middle", "clean_site's_Voronoi_volume_percent_over_the_crystal's": 0.9, "electron's_potential_energy_at_the_clean_site_over_the_far_atoms'_eV": 0.04, "nearest_atoms": "10 Si at 2.52–3.10 Å", "host_atoms_that_moved_over_0.3_bonds": 0, "Lowdin_charge_e": 0.04, "moment_added_to_the_cell_muB": 0.0, "atoms": ["He 0.00 0.00 0.00", "Si -2.25 -1.05 0.48", "Si 1.51 0.57 1.95", "Si 1.51 0.54 -1.97", "Si 1.16 -1.75 -1.72", "Si -0.21 2.20 1.69", "Si -1.17 -2.05 -1.49", "Si -2.28 1.41 0.79", "Si 2.68 1.02 -0.01", "Si 1.17 -1.72 2.15", "Si -0.19 2.19 -2.19", "Si -1.15 -2.02 2.36", "Si 2.25 -2.59 0.22", "Si 0.32 3.46 -0.18", "Si -2.25 1.41 -3.08", "Si -2.18 -1.02 -3.38", "Si 2.61 3.28 -0.07"]}, "in_the_perfect_crystal": {"nearest_atoms": "10 Si at 2.40–2.74 Å", "host_atoms_that_moved_over_0.3_bonds": 0, "Lowdin_charge_e": 0.06, "moment_added_to_the_cell_muB": 0.0, "relaxation_volume_from_the_cell's_pressure_ang3": 4.4, "atoms": ["He 0.00 0.00 0.00", "Si 2.27 0.80 0.00", "Si -1.13 0.80 -1.96", "Si -1.13 0.80 1.96", "Si 0.00 -2.41 0.00", "Si 1.12 1.58 -1.93", "Si 1.12 1.58 1.93", "Si 2.23 -1.58 0.00", "Si -1.12 -1.58 -1.93", "Si -1.12 -1.58 1.93", "Si -2.23 1.58 0.00"]}}, "run_times": ["r²SCAN relaxation of the host alone in the dipole's cell, with a search for lower electronic states, in our DFT code (624 atoms): 403 s on 32 vCPUs (AMD EPYC).", "a search of a defect's sites and shapes, with the learned potential PET-MAD, 2 runs (576 to 624 atoms): 179 to 304 s each on 16 vCPUs (AMD EPYC).", "r²SCAN relaxation of the defect in the dipole's cell, with a search for lower electronic states, in our DFT code, 6 runs (625 atoms): 29 to 30 s each on one H100.", "relaxations with a learned potential, and not DFT, 6 runs (577 to 625 atoms): 9 to 19 s each on one shared H100.", "HSE06 single point of the defect in the dipole's cell, with a search for lower electronic states, in our DFT code (625 atoms): 53 s on one H100.", "HSE06 single point of the host alone in the dipole's cell, with a search for lower electronic states, in our DFT code (624 atoms): 51 s on one H200.", "r²SCAN relaxation of carriers that the clean core traps, in the dipole's cell, with a search for lower electronic states, in our DFT code, 2 runs (624 atoms): 420 to 443 s each on 32 vCPUs (AMD EPYC).", "dielectric-dependent r²SCAN hybrid single point of the defect in the dipole's cell, with a search for lower electronic states, in our DFT code (625 atoms): 69 s on one H100.", "dielectric-dependent r²SCAN hybrid single point of the host alone in the dipole's cell, with a search for lower electronic states, in our DFT code (624 atoms): 70 s on one H100.", "r²SCAN relaxation of the host alone in the perfect supercell, with a search for lower electronic states, in our DFT code (576 atoms): 321 s on 32 vCPUs (AMD EPYC).", "r²SCAN relaxation of the defect in the perfect supercell, with a search for lower electronic states, in our DFT code, 2 runs (577 atoms): 25 to 29 s each on one H100.", "HSE06 single point of the defect in the perfect supercell, with a search for lower electronic states, in our DFT code (577 atoms): 46 s on one H100.", "HSE06 single point of the host alone in the perfect supercell, with a search for lower electronic states, in our DFT code (576 atoms): 47 s on one H100.", "dielectric-dependent r²SCAN hybrid single point of the defect in the perfect supercell, with a search for lower electronic states, in our DFT code (577 atoms): 60 s on one H100.", "dielectric-dependent r²SCAN hybrid single point of the host alone in the perfect supercell, with a search for lower electronic states, in our DFT code (576 atoms): 56 s on one H200."]}